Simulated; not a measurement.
{"formula": "CaRhO3", "space_group": "Pnma", "property": "Bader charges", "method": {"name": "r²SCAN, with Bader's analysis of the density", "program": "our DFT code", "known_error": "In our tests on over 100 crystals, our DFT code's and VASP's mean charges of an element differed by 0.01 e in the median, and by about 0.3 e at most, in perchlorates, where our DFT code's match a calculation with all the electrons."}, "notes": ["A Bader charge is not an oxidation state: in a salt it's usually smaller, and in an alloy it also counts how the atoms share the space.", "Our own script averages the atoms' charges, and gives any maximum of the density on a bond between two like atoms of a non-metal or metalloid to those atoms.", "Electrons between the atoms, as in an electride, count as an atom's unless the density has a maximum there.", "The remaining notes are on the crystal's structure and ground state.", "A real form can lie above another if it is made at high pressure or temperature. DFT can also misrank two forms, as r²SCAN puts rutile above anatase, and hcp Co above bcc.", "Without a U, r²SCAN can turn an insulating oxide or halide with moments into a metal.", "r²SCAN can give a metal moments that are too large, or that the real one lacks, and can choose the wrong order."], "caution": "The crystal's structure or ground state is in some doubt; see the notes after the results.", "values": {"mean_charges_e": {"Ca": 1.6, "Rh": 1.59, "O": -1.06}, "mean_basin_volumes_Å3": {"Ca": 10.8, "Rh": 10.9, "O": 11.5}}, "structure": {"cell": {"a": 5.58, "b": 7.618, "c": 5.296}, "sites": [["Ca", "4c", 0.0648, 0.25, 0.4816], ["Rh", "4a", 0, 0, 0], ["O", "4c", 0.465, 0.25, 0.6035], ["O", "8d", 0.1973, 0.5518, 0.6918]], "relaxed_in": "r²SCAN", "starting_structure": "a calculated one from the Materials Project"}, "ground_state": {"method": "r²SCAN", "program": "our DFT code", "energy_above_hull_meV_per_atom": 25, "magnetic_order": "ferromagnetic"}, "notes_on_the_results": {"notes": ["The remaining notes are on the crystal's structure and ground state.", "The crystal lies 25 meV per atom above another structure of this formula, one from the Materials Project in space group Cmcm.", "The ground state leaves out spin–orbit coupling, which is strong on Rh, and can change or remove the moments, and with them the order and any gap."]}, "run_times": {"this_property": ["Our DFT code, r²SCAN single point with Bader charges (20 atoms, 512 k-points, spin-polarised): 58 s on 16 vCPUs (AMD EPYC)."]}}